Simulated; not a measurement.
{"formula": "Li2Ti2Ir2GaSi", "space_group": "P-4m2", "property": "Bader charges", "method": {"name": "r²SCAN, with Bader's analysis of the density", "program": "our DFT code", "known_error": "In our tests on over 100 crystals, our DFT code's and VASP's mean charges of an element differed by 0.01 e in the median, and by about 0.3 e at most, in perchlorates, where our DFT code's match a calculation with all the electrons."}, "notes": ["A Bader charge is not an oxidation state: in a salt it's usually smaller, and in an alloy it also counts how the atoms share the space.", "Our own script averages the atoms' charges, and gives any maximum of the density on a bond between two like atoms of a non-metal or metalloid to those atoms.", "Electrons between the atoms, as in an electride, count as an atom's unless the density has a maximum there.", "The values leave out spin–orbit coupling."], "caution": "The crystal's structure or ground state is in some doubt; see the notes after the results.", "structure": {"cell": {"a": 4.246, "c": 6.024}, "sites": [["Li", "2g", 0, 0.5, 0.2522], ["Ti", "1a", 0, 0, 0], ["Ti", "1c", 0.5, 0.5, 0.5], ["Ir", "2g", 0, 0.5, 0.7405], ["Ga", "1b", 0.5, 0.5, 0], ["Si", "1d", 0, 0, 0.5]], "relaxed_in": "r²SCAN", "starting_structure": "a calculated one from the Open Quantum Materials Database"}, "values": {"mean_charges_e": {"Li": 0.83, "Ti": 1.4, "Ir": -2.2, "Ga": -0.04, "Si": -0.01}, "mean_basin_volumes_Å3": {"Li": 3.0, "Ti": 10.3, "Ir": 25.5, "Ga": 15.6, "Si": 15.5}}, "ground_state": {"method": "r²SCAN", "program": "our DFT code", "energy_above_hull_meV_per_atom": 0, "magnetic_order": "ferromagnetic", "kind_of_order_is_decided_in_this_method": false}, "notes_on_the_results": {"notes": ["The remaining notes are on the crystal's structure and ground state.", "The magnetic order is undecided, since the lowest states are too close to rank with confidence. DFT often gives a metal weak moments that the real one lacks, so this one's may not be real.", "The moments vanish in a run with spin–orbit coupling, so the magnetic order that is given may exist only without it."]}, "run_times": {"this_property": ["Our DFT code, r²SCAN single point with Bader charges (8 atoms, 768 k-points, spin-polarised): 1.7 min on 4 vCPUs (Intel Xeon)."]}}